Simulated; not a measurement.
{"formula": "KErO2", "space_group": "R-3m", "property": "band gap under pressure", "method": {"name": "r²SCAN, from cells of slightly less and more volume with the shape and atoms relaxed, at 0 K", "program": "our DFT code", "known_error": "In our tests of r²SCAN on nine mostly stiff crystals without moments, the gap's dE/d ln V was on average 1.0 eV from the measured one and its dE/dP 7 meV per GPa, though a soft crystal's error per GPa can be many times that; none of those tests used our PAW files with 4f in the core."}, "notes": ["With 4f held in the core, the band edges are those of the other electrons, and the real crystal may have a 4f level between them.", "The remaining notes are on the crystal's structure and ground state.", "Er is calculated as trivalent, with its 4f electrons held in the core, so their moment and levels are left out. Its PAW file is pslibrary's, regenerated with an added f projector that was set by agreement with VASP.", "The gap in r²SCAN is usually too narrow, but the 4f levels that are left out, above all Pr's and Tb's, can really lie inside a wide gap, and make the real one narrower still."], "caution": "Some of these results are doubtful; see the notes after them.", "values": {"gap_slope_with_pressure_meV_per_GPa": 0.9, "gap_slope_with_log_volume_eV": -0.08, "least_direct_gap_slope_with_log_volume_eV": null, "hydrostatic_bulk_modulus_GPa": 92.9}, "structure": {"cell": {"a": 3.409, "c": 18.545}, "sites": [["K", "3a", 0, 0, 0], ["Er", "3b", 0, 0, 0.5], ["O", "6c", 0, 0, 0.2282]], "relaxed_in": "r²SCAN", "starting_structure": "a calculated one from the Materials Project"}, "ground_state": {"method": "r²SCAN", "program": "our DFT code", "energy_above_hull_meV_per_atom": 0, "band_gap_eV": 4.59, "magnetic_order_without_4f_moments": "none"}, "notes_on_the_results": {"notes": ["With 2% less and more volume (steps of 0.02 in ln V), and the shape and atoms relaxed, the pressure changes by +1.94 and −1.77 GPa, which is a bulk modulus of 92.9 GPa. Each 1% of volume changes a by 0.27% and c by 0.45%.", "The r²SCAN gap changes by 0 meV when squeezed and by −3 meV when stretched, so dE/d ln V is −0.08 eV and dE/dP is 0.9 meV per GPa. The two sides differ, so that slope is rough.", "The least direct gap changes by +68 meV when squeezed and by −170 meV when stretched. Those make no single slope. The squeezed side alone gives a dE/d ln V of −3.38 eV and the stretched side −8.49, and neither counts as a result.", "A slope of under 1 eV in the volume is within the method's error, so even its sign is unsure.", "The remaining notes are on the crystal's structure and ground state.", "Learned potentials relaxed some other structures of this formula and put them higher, and DFT didn't calculate them, so one may still be lower."]}, "run_times": {"this_property": ["Our DFT code, r²SCAN relaxation in a fixed cell, 5 runs (4 atoms, 722 k-points): from 9 s (1 step) to 19 s (3 steps) on 4 vCPUs (AMD EPYC), summing to 62 s.", "Our DFT code, r²SCAN single point with band energies, 3 runs (4 atoms, 196 k-points): from 5 s to 6 s (both of those: bands at 57 k-points) on 4 vCPUs (AMD EPYC), summing to 16 s.", "Together these used 5.2 vCPU-minutes."]}}